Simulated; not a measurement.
{"formula": "Ga2S3", "space_group": "P6_1", "property": "surface energy and band edges", "of": {"face": "(1 1 -2 0)", "termination": "Ga5S9, with Ga at 0.17 Å beneath it as cut"}, "method": {"name": "r²SCAN on a slab, with HSE06 for the band edges that are marked so", "program": "dft", "known_error": "In our tests on ten faces, ionisation energies were on average 0.4 eV off in HSE06 and 0.8 in r²SCAN, and up to 1.1 and 1.7 too low (MgO), and seven faces' affinities 0.3 and 0.4 eV off on average, and up to 0.9 and 1.2; the surface energy is untested."}, "notes": ["The band edges are the crystal's own, and leave out the face's states in the gap.", "The cut breaks 5.9 Ga–S (2.20 to 2.34 Å) bonds per nm², for the two new faces together.", "The slab is bare and stoichiometric. A learned potential (PET-OMat) chose its cut and starting positions, from which r²SCAN relaxed it, with its middle held. A reconstruction may have been missed.", "The remaining notes are on the crystal's structure and ground state.", "The gap in r²SCAN is typically 20 to 30% too narrow, by our tests."], "caution": "Some of these results are doubtful; see the notes after them.", "structure": {"cell": {"a": 6.476, "c": 18.141}, "sites": [["Ga", "6a", 0.0055, 0.3313, 0], ["Ga", "6a", 0.018, 0.3641, 0.6636], ["S", "6a", 0.0012, 0.3455, 0.8721], ["S", "6a", 0.0149, 0.3341, 0.5363], ["S", "6a", 0.0129, 0.6743, 0.7112]], "relaxed_in": "r²SCAN", "starting_structure": "a calculated one from the Materials Cloud three-dimensional crystals database, as copied in the data set Massive Atomic Diversity", "slab": {"atoms": 180, "thickness_A": 19.4, "surface_cell": {"a": 11.22, "b": 18.14, "gamma": 90.0}}}, "values": {"surface_energy_J_per_m2": 0.57, "ionisation_energy_eV": 6.56, "electron_affinity_eV": 4.26, "ionisation_energy_hse06_eV": 7.01, "electron_affinity_hse06_eV": 4.08, "gap_at_face_eV": 1.26, "filled_surface_states_above_valence_top_eV": 1.05, "tensile_surface_stress_averaged_over_directions_N_per_m": 0.0, "outer_atoms_move_out_from_slab_middle_A": {"S": {"least": -0.04, "greatest": 0.67}, "Ga": {"least": -1.05, "greatest": -0.28}}}, "ground_state": {"method": "r²SCAN", "program": "dft", "energy_above_hull_meV_per_atom": 0, "magnetic_order": "none"}, "notes_on_the_results": {"notes": ["Relaxing forms new Ga–S bonds of 2.31 Å in place of severed ones.", "It moves S atoms by up to 1.5 Å, so the values are of a face that has rearranged, and may no longer end as it was cut."]}, "run_times": {"this_property": ["The learned potential PET-OMat, first guess at the structure, which DFT may not use (30 atoms): 11 s on 4 vCPUs (AMD EPYC).", "The learned potential PET-OMat, screening and relaxations of candidate slabs, 5 runs: from 98 s (at most 128 atoms, 1 face) to 12 min (at most 128 atoms, 10 faces) on 16 vCPUs, summing to 23 min.", "r²SCAN relaxation in a fixed cell, 7 runs (cell with vacuum): from 86 s (60 atoms, 3 k-points, 4 steps) to 36 min (120 atoms, 2 k-points, 16 steps) on 16 vCPUs (AMD EPYC), summing to 94 min.", "r²SCAN relaxation in a fixed cell (180 atoms, 4 k-points, cell with vacuum, 20 steps): 1.9 h on 32 vCPUs (AMD EPYC).", "r²SCAN single point, 18 runs: from 50 s (60 atoms, 20 k-points) to 33 min (60 atoms, 195 k-points) on 16 vCPUs, summing to 2.5 h.", "r²SCAN single point, 5 runs: from 44 s (30 atoms, 24 k-points) to 3.4 min (60 atoms, 2 k-points, cell with vacuum) on 4 vCPUs (AMD EPYC), summing to 7.4 min.", "r²SCAN single point, 5 runs (cell with vacuum): from 7.8 min (180 atoms, 6 k-points) to 47 min (150 atoms, 27 k-points) on 32 vCPUs (AMD EPYC), summing to 2.4 h.", "r²SCAN single point with band energies, 2 runs (90 atoms, 8 k-points, bands at 10 k-points, cell with vacuum): 9.3 to 9.7 min each on 16 vCPUs (AMD EPYC).", "r²SCAN single point with band energies (30 atoms, 32 k-points, bands at 1 k-point): 56 s on 4 vCPUs (Intel Xeon).", "r²SCAN single point with band energies, 2 runs (180 atoms, cell with vacuum): 26 min (4 k-points, bands at 9 k-points) and 32 min (6 k-points, bands at 10 k-points) on 32 vCPUs.", "HSE06 single point with band energies (30 atoms, 32 k-points, bands at 2 k-points): 3.9 min on 32 vCPUs (AMD EPYC).", "HSE06 single point (60 atoms, 2 k-points, cell with vacuum): 8.2 min on 16 vCPUs (AMD EPYC).", "HSE06 single point, 2 runs (120 atoms, 2 k-points, cell with vacuum): 25 to 59 min each on 32 vCPUs.", "Together these used 295 vCPU-hours.", "These runs were for 7 cuts of its faces together."]}}